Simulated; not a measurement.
{"material": "amorphous Al₀.₅Ta₀.₅O₁.₄₅N₀.₃₆ on 4H-SiC", "family": "amorphous insulators on GaN and silicon carbide", "design": {"channel": "4H-SiC", "host": "Ta", "guest": "Al", "share": 0.5, "nitrogen": 0.2}, "what": "one periodic stack of amorphous Al₀.₅Ta₀.₅O₁.₄₅N₀.₃₆ and 4H-SiC(0001), with two interfaces", "formula": "Al19Ta19C120H24N16O64Si120", "method": "Quenched from the melt with the learned potential PET-MAD, and partly relaxed in r²SCAN with the channel's inner planes held. The barriers use this stack's line-up, HSE06 edges for the channel, and dielectric-dependent PBE0 edges for the vibrating glass. The channel is two mirrored halves, whose backs are capped with hydrogen and face each other across a gap.", "check_against_measurements": {"summary": "Barriers for holes were compared with 18 photoemission values from three groups, mostly of simple oxides on GaN. A change of insulator within one group's values was 0.63 eV off, against 1.03 eV for predicting no change, but among the metal oxides alone it was hardly better than predicting no change. Barriers for electrons failed the same check (1.6 eV off, no better than no change), and oxynitrides, the interface's own dipole and the other properties are unchecked.", "properties": {"barrier for holes": {"bar": "missed, with an error in a change of 0.63 eV, where 0.5 was allowed and predicting no change gives 1.03", "least_change_taken_as_resolved": "0.65 eV"}}, "failed": {"barrier for electrons": "an error in a change of 1.63 eV, against a bar of 0.50 and 1.60 for predicting no change"}}, "known_limit": "Against 12 measured cases on GaN and SiC, ten of this method's conduction edges were within about 0.8 eV, as often high as low. MgO's was about 3 eV too low, and that of an oxide of Al and Ti 1.5 eV too high. So a change in the barrier for electrons between insulators was no better than predicting none.", "caveats": ["By our own rule, a cell is partly crystallised if its cations' strongest Bragg peak is over half a perfect crystal's. Glassy ones have 0.15 to 0.4 of it, and some lie between.", "The hybrid's gaps of these glasses can miss those of real films by about 2 eV either way. Silica's is 9.9 eV against a measured 8.9 (Afanas'ev and Stesmans, 2000), and MgO's barriers on GaN are 2.3 eV for holes and 0.1 for electrons, against a measured 1.2 and 2.8 (Supardan and colleagues, 2019)."], "against_photoemission": "This very pair wasn't compared. In the check's Al₂O₃ on 4H-SiC, the insulator's conduction edge over the channel's valence edge is 0.82 eV below one group's measured value, and the barrier for holes is 0.71 eV above one group's measured value. In the check's Al₂Hf₂O₇ on 4H-SiC, the insulator's conduction edge over the channel's valence edge is 0.24 eV below one group's measured value, and the barrier for holes is 1.01 eV above one group's measured value. Nitrogen moves the valence edge, and this design may miss by another amount.", "quench_ps": 13.8, "partly_crystallised": false, "strongest_bragg_peak_of_the_cations": 0.229, "barriers_ev": {"electrons": -0.618, "holes": 2.246}, "r2scan_gap_at_one_k_point_ev": 1.774, "largest_force_left_ev_angstrom": 0.138, "structure_from_learned_potential": {"lattice_angstrom": [[9.228, 5.328, 0.0], [-9.228, 5.328, 0.0], [0.0, 0.0, 45.193]], "sites_fractional": [["Si", 0.0019, 0.5118, 0.6086], ["Si", 0.1671, 0.8365, 0.6044], ["Si", 0.0039, 0.0072, 0.6058], ["Si", 0.171, 0.3401, 0.6082], ["Si", 0.335, 0.6714, 0.6063], ["Si", 0.3346, 0.1683, 0.6065], ["Si", 0.5032, 0.5048, 0.6066], ["Si", 0.6672, 0.8393, 0.6054], ["Si", 0.4975, 0.0002, 0.6056], ["Si", 0.6657, 0.337, 0.6066], ["Si", 0.8316, 0.669, 0.6062], ["Si", 0.8357, 0.1707, 0.6059], ["C", 0.1683, 0.6706, 0.5918], ["C", 0.3341, 0.0029, 0.5917], ["C", 0.171, 0.1732, 0.5925], ["C", 0.3361, 0.5048, 0.5932], ["C", 0.5009, 0.8374, 0.5918], ["C", 0.4994, 0.3355, 0.5925], ["C", 0.6678, 0.6722, 0.5924], ["C", 0.8356, 0.0043, 0.5921], ["C", 0.666, 0.1686, 0.5932], ["C", 0.8321, 0.5022, 0.5927], ["C", 0.9994, 0.8358, 0.5926], ["C", 0.0023, 0.3405, 0.5945], ["Si", 0.1666, 0.6668, 0.5506], ["Si", 0.3335, 0.0004, 0.5502], ["Si", 0.1678, 0.1684, 0.5509], ["Si", 0.3336, 0.5005, 0.5512], ["Si", 0.4999, 0.8339, 0.5503], ["Si", 0.4995, 0.3336, 0.5508], ["Si", 0.6668, 0.6675, 0.5507], ["Si", 0.8338, 0.0007, 0.5505], ["Si", 0.6664, 0.1669, 0.5509], ["Si", 0.8332, 0.5002, 0.551], ["Si", 0.9995, 0.8333, 0.5507], ["Si", 0.0007, 0.3351, 0.5517], ["C", 0.1667, 0.5, 0.5369], ["C", 0.3333, 0.8333, 0.5369], ["C", 0.1667, 1.0, 0.5369], ["C", 0.3333, 0.3333, 0.5369], ["C", 0.5, 0.6667, 0.5369], ["C", 0.5, 0.1667, 0.5369], ["C", 0.6667, 0.5, 0.5369], ["C", 0.8333, 0.8333, 0.5369], ["C", 0.6667, 1.0, 0.5369], ["C", 0.8333, 0.3333, 0.5369], ["C", 0.0, 0.6667, 0.5369], ["C", 0.0, 0.1667, 0.5369], ["Si", 0.1667, 0.5, 0.495], ["Si", 0.3333, 0.8333, 0.495], ["Si", 0.1667, 1.0, 0.495], ["Si", 0.3333, 0.3333, 0.495], ["Si", 0.5, 0.6667, 0.495], ["Si", 0.5, 0.1667, 0.495], ["Si", 0.6667, 0.5, 0.495], ["Si", 0.8333, 0.8333, 0.495], ["Si", 0.6667, 1.0, 0.495], ["Si", 0.8333, 0.3333, 0.495], ["Si", 0.0, 0.6667, 0.495], ["Si", 0.0, 0.1667, 0.495], ["C", 0.1667, 0.6667, 0.481], ["C", 0.3333, 0.0, 0.481], ["C", 0.1667, 0.1667, 0.481], ["C", 0.3333, 0.5, 0.481], ["C", 0.5, 0.8333, 0.481], ["C", 0.5, 0.3333, 0.481], ["C", 0.6667, 0.6667, 0.481], ["C", 0.8333, 0.0, 0.481], ["C", 0.6667, 0.1667, 0.481], ["C", 0.8333, 0.5, 0.481], ["C", 0.0, 0.8333, 0.481], ["C", 0.0, 0.3333, 0.481], ["Si", 0.1667, 0.6667, 0.4392], ["Si", 0.3333, 0.0, 0.4392], ["Si", 0.1667, 0.1667, 0.4392], ["Si", 0.3333, 0.5, 0.4392], ["Si", 0.5, 0.8333, 0.4392], ["Si", 0.5, 0.3333, 0.4392], ["Si", 0.6667, 0.6667, 0.4392], ["Si", 0.8333, 0.0, 0.4392], ["Si", 0.6667, 0.1667, 0.4392], ["Si", 0.8333, 0.5, 0.4392], ["Si", 0.0, 0.8333, 0.4392], ["Si", 0.0, 0.3333, 0.4392], ["C", 1.0, 0.5, 0.4254], ["C", 0.1667, 0.8333, 0.4254], ["C", 0.0, 0.0, 0.4254], ["C", 0.1667, 0.3333, 0.4254], ["C", 0.3333, 0.6667, 0.4254], ["C", 0.3333, 0.1667, 0.4254], ["C", 0.5, 0.5, 0.4254], ["C", 0.6667, 0.8333, 0.4254], ["C", 0.5, 1.0, 0.4254], ["C", 0.6667, 0.3333, 0.4254], ["C", 0.8333, 0.6667, 0.4254], ["C", 0.8333, 0.1667, 0.4254], ["Si", 1.0, 0.5, 0.3835], ["Si", 0.1667, 0.8333, 0.3835], ["Si", 0.0, 0.0, 0.3835], ["Si", 0.1667, 0.3333, 0.3835], ["Si", 0.3333, 0.6667, 0.3835], ["Si", 0.3333, 0.1667, 0.3835], ["Si", 0.5, 0.5, 0.3835], ["Si", 0.6667, 0.8333, 0.3835], ["Si", 0.5, 1.0, 0.3835], ["Si", 0.6667, 0.3333, 0.3835], ["Si", 0.8333, 0.6667, 0.3835], ["Si", 0.8333, 0.1667, 0.3835], ["C", 0.1667, 0.6667, 0.3696], ["C", 0.3333, 0.0, 0.3696], ["C", 0.1667, 0.1667, 0.3696], ["C", 0.3333, 0.5, 0.3696], ["C", 0.5, 0.8333, 0.3696], ["C", 0.5, 0.3333, 0.3696], ["C", 0.6667, 0.6667, 0.3696], ["C", 0.8333, 0.0, 0.3696], ["C", 0.6667, 0.1667, 0.3696], ["C", 0.8333, 0.5, 0.3696], ["C", 0.0, 0.8333, 0.3696], ["C", 0.0, 0.3333, 0.3696], ["H", 0.1667, 0.6667, 0.3459], ["H", 0.3333, 0.0, 0.3459], ["H", 0.1667, 0.1667, 0.3459], ["H", 0.3333, 0.5, 0.3459], ["H", 0.5, 0.8333, 0.3459], ["H", 0.5, 0.3333, 0.3459], ["H", 0.6667, 0.6667, 0.3459], ["H", 0.8333, 0.0, 0.3459], ["H", 0.6667, 0.1667, 0.3459], ["H", 0.8333, 0.5, 0.3459], ["H", 0.0, 0.8333, 0.3459], ["H", 0.0, 0.3333, 0.3459], ["Si", 0.0041, 0.5037, 0.0004], ["Si", 0.1704, 0.836, 0.9985], ["Si", 0.0081, 0.0042, 0.9994], ["Si", 0.1732, 0.3368, 0.9997], ["Si", 0.3366, 0.6705, 0.0003], ["Si", 0.3406, 0.1697, 0.9984], ["Si", 0.5041, 0.5017, 0.0004], ["Si", 0.673, 0.8375, 0.9991], ["Si", 0.5074, 0.0027, 0.999], ["Si", 0.6709, 0.3326, 0.0004], ["Si", 0.8401, 0.6714, 0.9986], ["Si", 0.8404, 0.1677, 0.9998], ["C", 0.1693, 0.6697, 0.0139], ["C", 0.3392, 0.0016, 0.0127], ["C", 0.1737, 0.1695, 0.0139], ["C", 0.3377, 0.5041, 0.014], ["C", 0.5047, 0.8363, 0.0136], ["C", 0.5053, 0.3345, 0.0138], ["C", 0.6717, 0.6695, 0.0129], ["C", 0.8404, 0.0021, 0.0139], ["C", 0.6716, 0.1668, 0.0139], ["C", 0.8357, 0.5015, 0.0136], ["C", 0.0056, 0.837, 0.0136], ["C", 0.0049, 0.3367, 0.0137], ["Si", 0.1669, 0.6673, 0.0556], ["Si", 0.3342, 0.0002, 0.0549], ["Si", 0.1679, 0.1669, 0.0554], ["Si", 0.3338, 0.5007, 0.0556], ["Si", 0.5008, 0.8341, 0.0554], ["Si", 0.5006, 0.3331, 0.0555], ["Si", 0.6678, 0.6674, 0.0551], ["Si", 0.8349, 0.0004, 0.0554], ["Si", 0.6672, 0.1663, 0.0556], ["Si", 0.8334, 0.5003, 0.0555], ["Si", 0.0011, 0.8342, 0.0552], ["Si", 0.0008, 0.3338, 0.0554], ["C", 0.1667, 0.5, 0.0695], ["C", 0.3333, 0.8333, 0.0695], ["C", 0.1667, 1.0, 0.0695], ["C", 0.3333, 0.3333, 0.0695], ["C", 0.5, 0.6667, 0.0695], ["C", 0.5, 0.1667, 0.0695], ["C", 0.6667, 0.5, 0.0695], ["C", 0.8333, 0.8333, 0.0695], ["C", 0.6667, 1.0, 0.0695], ["C", 0.8333, 0.3333, 0.0695], ["C", 0.0, 0.6667, 0.0695], ["C", 0.0, 0.1667, 0.0695], ["Si", 0.1667, 0.5, 0.1114], ["Si", 0.3333, 0.8333, 0.1114], ["Si", 0.1667, 1.0, 0.1114], ["Si", 0.3333, 0.3333, 0.1114], ["Si", 0.5, 0.6667, 0.1114], ["Si", 0.5, 0.1667, 0.1114], ["Si", 0.6667, 0.5, 0.1114], ["Si", 0.8333, 0.8333, 0.1114], ["Si", 0.6667, 1.0, 0.1114], ["Si", 0.8333, 0.3333, 0.1114], ["Si", 0.0, 0.6667, 0.1114], ["Si", 0.0, 0.1667, 0.1114], ["C", 0.1667, 0.6667, 0.1254], ["C", 0.3333, 0.0, 0.1254], ["C", 0.1667, 0.1667, 0.1254], ["C", 0.3333, 0.5, 0.1254], ["C", 0.5, 0.8333, 0.1254], ["C", 0.5, 0.3333, 0.1254], ["C", 0.6667, 0.6667, 0.1254], ["C", 0.8333, 0.0, 0.1254], ["C", 0.6667, 0.1667, 0.1254], ["C", 0.8333, 0.5, 0.1254], ["C", 0.0, 0.8333, 0.1254], ["C", 0.0, 0.3333, 0.1254], ["Si", 0.1667, 0.6667, 0.1672], ["Si", 0.3333, 0.0, 0.1672], ["Si", 0.1667, 0.1667, 0.1672], ["Si", 0.3333, 0.5, 0.1672], ["Si", 0.5, 0.8333, 0.1672], ["Si", 0.5, 0.3333, 0.1672], ["Si", 0.6667, 0.6667, 0.1672], ["Si", 0.8333, 0.0, 0.1672], ["Si", 0.6667, 0.1667, 0.1672], ["Si", 0.8333, 0.5, 0.1672], ["Si", 0.0, 0.8333, 0.1672], ["Si", 0.0, 0.3333, 0.1672], ["C", 1.0, 0.5, 0.181], ["C", 0.1667, 0.8333, 0.181], ["C", 0.0, 0.0, 0.181], ["C", 0.1667, 0.3333, 0.181], ["C", 0.3333, 0.6667, 0.181], ["C", 0.3333, 0.1667, 0.181], ["C", 0.5, 0.5, 0.181], ["C", 0.6667, 0.8333, 0.181], ["C", 0.5, 1.0, 0.181], ["C", 0.6667, 0.3333, 0.181], ["C", 0.8333, 0.6667, 0.181], ["C", 0.8333, 0.1667, 0.181], ["Si", 1.0, 0.5, 0.2229], ["Si", 0.1667, 0.8333, 0.2229], ["Si", 0.0, 0.0, 0.2229], ["Si", 0.1667, 0.3333, 0.2229], ["Si", 0.3333, 0.6667, 0.2229], ["Si", 0.3333, 0.1667, 0.2229], ["Si", 0.5, 0.5, 0.2229], ["Si", 0.6667, 0.8333, 0.2229], ["Si", 0.5, 1.0, 0.2229], ["Si", 0.6667, 0.3333, 0.2229], ["Si", 0.8333, 0.6667, 0.2229], ["Si", 0.8333, 0.1667, 0.2229], ["C", 0.1667, 0.6667, 0.2368], ["C", 0.3333, 0.0, 0.2368], ["C", 0.1667, 0.1667, 0.2368], ["C", 0.3333, 0.5, 0.2368], ["C", 0.5, 0.8333, 0.2368], ["C", 0.5, 0.3333, 0.2368], ["C", 0.6667, 0.6667, 0.2368], ["C", 0.8333, 0.0, 0.2368], ["C", 0.6667, 0.1667, 0.2368], ["C", 0.8333, 0.5, 0.2368], ["C", 0.0, 0.8333, 0.2368], ["C", 0.0, 0.3333, 0.2368], ["H", 0.1667, 0.6667, 0.2605], ["H", 0.3333, 0.0, 0.2605], ["H", 0.1667, 0.1667, 0.2605], ["H", 0.3333, 0.5, 0.2605], ["H", 0.5, 0.8333, 0.2605], ["H", 0.5, 0.3333, 0.2605], ["H", 0.6667, 0.6667, 0.2605], ["H", 0.8333, 0.0, 0.2605], ["H", 0.6667, 0.1667, 0.2605], ["H", 0.8333, 0.5, 0.2605], ["H", 0.0, 0.8333, 0.2605], ["H", 0.0, 0.3333, 0.2605], ["N", 0.0317, 0.5612, 0.7404], ["Ta", 0.0346, 0.3842, 0.7405], ["O", 0.529, 0.3402, 0.9161], ["O", 0.5492, 0.4779, 0.8078], ["O", 0.8539, 0.6749, 0.8026], ["O", 0.847, 0.7106, 0.7444], ["O", 0.3515, 0.0066, 0.9165], ["O", 0.6486, 0.3302, 0.6428], ["N", 0.6584, 0.6911, 0.6969], ["N", 0.8453, 0.1679, 0.9618], ["O", 0.1934, 0.8928, 0.7433], ["N", 0.0551, 0.7198, 0.8475], ["O", 0.2673, 0.3136, 0.8391], ["Al", 0.1809, 0.0144, 0.9397], ["O", 0.3754, 0.5097, 0.9134], ["Ta", 0.1959, 0.8464, 0.8771], ["O", 0.5165, 0.8317, 0.9173], ["O", 0.6642, 0.8581, 0.6418], ["Ta", 0.241, 0.6305, 0.7847], ["O", 0.1908, 0.7358, 0.6891], ["O", 0.9729, 0.4043, 0.8665], ["Ta", 0.339, 0.3471, 0.9385], ["O", 0.0116, 0.1996, 0.8567], ["O", 0.4825, 0.9933, 0.6438], ["Ta", 0.4903, 0.6743, 0.7185], ["Ta", 0.0977, 0.0779, 0.8439], ["Al", 0.0038, 0.6831, 0.6676], ["O", 0.7639, 0.4859, 0.8639], ["O", 0.8282, 0.6618, 0.6427], ["N", 0.6985, 0.1869, 0.9125], ["O", 0.0582, 0.3349, 0.7029], ["Al", 0.8815, 0.8716, 0.8984], ["Al", 0.3151, 0.8197, 0.6599], ["O", 0.3166, 0.1987, 0.7477], ["Al", 0.4648, 0.3938, 0.8422], ["O", 0.3873, 0.0653, 0.6962], ["O", 0.7099, 0.1217, 0.8534], ["Ta", 0.6956, 0.2593, 0.7748], ["O", 0.5176, 0.8692, 0.6997], ["Al", 0.1528, 0.0357, 0.6652], ["N", 0.3509, 0.1711, 0.9602], ["Ta", 0.9123, 0.5059, 0.8415], ["O", 0.2164, 0.0406, 0.8664], ["Al", 0.368, 0.2156, 0.7103], ["O", 0.5819, 0.7916, 0.8602], ["O", 0.2176, 0.1942, 0.6898], ["Ta", 0.6831, 0.5816, 0.7786], ["Al", 0.5079, 0.1798, 0.9358], ["N", 0.1077, 0.9934, 0.804], ["Ta", 0.1577, 0.0265, 0.761], ["O", 0.7188, 0.6964, 0.9048], ["Ta", 0.8405, 0.1679, 0.8876], ["O", 0.3307, 0.6875, 0.9643], ["O", 0.025, 0.0182, 0.9625], ["Ta", 0.7075, 0.0082, 0.6694], ["O", 0.8275, 0.9917, 0.6962], ["O", 0.1569, 0.744, 0.7911], ["N", 0.3794, 0.9061, 0.8532], ["O", 0.9961, 0.0015, 0.7411], ["Al", 0.6863, 0.989, 0.9404], ["O", 0.9932, 0.5073, 0.9637], ["O", 0.9865, 0.3082, 0.9159], ["O", 0.3366, 0.1467, 0.6434], ["Ta", 0.5294, 0.6719, 0.8939], ["Al", 0.5198, 0.0323, 0.7136], ["O", 0.5522, 0.1199, 0.8024], ["Al", 0.4227, 0.7628, 0.8439], ["O", 0.0085, 0.5491, 0.6433], ["O", 0.3366, 0.7203, 0.7433], ["O", 0.8245, 0.1526, 0.6423], ["O", 0.0312, 0.8515, 0.912], ["Al", 0.6791, 0.4946, 0.8981], ["N", 0.7, 0.431, 0.7577], ["O", 0.4932, 0.2477, 0.8501], ["Ta", 0.1564, 0.4176, 0.8493], ["O", 0.5274, 0.5129, 0.6421], ["Al", 0.2039, 0.3526, 0.6812], ["O", 0.541, 0.5144, 0.8714], ["O", 0.8584, 0.2514, 0.7596], ["N", 0.1704, 0.8377, 0.9599], ["O", 0.6734, 0.3118, 0.9635], ["Ta", 0.8756, 0.8443, 0.7112], ["Al", 0.5155, 0.1839, 0.6649], ["O", 0.4888, 0.484, 0.9648], ["O", 0.0204, 0.0228, 0.641], ["O", 0.3184, 0.5931, 0.8632], ["Al", 0.1891, 0.7364, 0.7275], ["O", 0.1831, 0.3508, 0.6437], ["Al", 0.8577, 0.5547, 0.7321], ["O", 0.1698, 0.1655, 0.9189], ["Ta", 0.3319, 0.8198, 0.9356], ["O", 0.5189, 0.0079, 0.9609], ["N", 0.022, 0.8643, 0.6867], ["O", 0.5738, 0.1181, 0.7467], ["Ta", 0.6664, 0.534, 0.6735], ["O", 0.6485, 0.1415, 0.6862], ["O", 0.5259, 0.341, 0.691], ["N", 0.1795, 0.3292, 0.9623], ["Ta", 0.531, 0.1009, 0.8432], ["O", 0.9342, 0.9243, 0.8601], ["N", 0.1179, 0.4869, 0.8157], ["Ta", 0.8452, 0.3434, 0.9383], ["O", 0.1745, 0.8446, 0.6415], ["O", 0.5652, 0.644, 0.755], ["Al", 0.042, 0.7926, 0.8108], ["O", 0.8577, 0.6805, 0.9633], ["O", 0.4103, 0.7231, 0.806], ["Al", 0.9911, 0.6889, 0.9388], ["O", 0.8076, 0.3793, 0.8094], ["N", 0.1883, 0.7147, 0.9067], ["O", 0.6771, 0.8531, 0.9638], ["N", 0.8378, 0.014, 0.9099], ["O", 0.2009, 0.4449, 0.7625], ["N", 0.8408, 0.5621, 0.6925], ["Al", 0.0191, 0.1728, 0.9417], ["O", 0.8489, 0.5167, 0.9187], ["O", 0.341, 0.6917, 0.6419], ["O", 0.3532, 0.5072, 0.7008]]}, "structure_after_r2scan": {"lattice_angstrom": [[9.228, 5.328, 0.0], [-9.228, 5.328, 0.0], [0.0, 0.0, 45.193]], "sites_fractional": [["Si", 0.9989, 0.5081, 0.6087], ["Si", 0.1646, 0.834, 0.6046], ["Si", 0.0017, 0.0033, 0.606], ["Si", 0.1679, 0.3359, 0.6083], ["Si", 0.3321, 0.6674, 0.6063], ["Si", 0.3324, 0.1649, 0.6064], ["Si", 0.4999, 0.5009, 0.6063], ["Si", 0.6644, 0.8349, 0.6052], ["Si", 0.4947, 0.9958, 0.6056], ["Si", 0.6633, 0.3331, 0.6068], ["Si", 0.8282, 0.6644, 0.6063], ["Si", 0.8331, 0.1662, 0.6065], ["C", 0.1658, 0.6677, 0.5921], ["C", 0.332, 0.9998, 0.5917], ["C", 0.1685, 0.1698, 0.5927], ["C", 0.3331, 0.5012, 0.5933], ["C", 0.4984, 0.8335, 0.5918], ["C", 0.4977, 0.3326, 0.5926], ["C", 0.6652, 0.6685, 0.5925], ["C", 0.8335, 0.0009, 0.5924], ["C", 0.6641, 0.1652, 0.5937], ["C", 0.8297, 0.4986, 0.5929], ["C", 0.9966, 0.8321, 0.5928], ["C", 0.9994, 0.3369, 0.595], ["Si", 0.1662, 0.6664, 0.5507], ["Si", 0.3332, 0.9999, 0.5502], ["Si", 0.1676, 0.1678, 0.5509], ["Si", 0.3332, 0.5, 0.5511], ["Si", 0.4995, 0.8333, 0.5503], ["Si", 0.4992, 0.333, 0.5508], ["Si", 0.6664, 0.667, 0.5506], ["Si", 0.8336, 0.0002, 0.5506], ["Si", 0.6661, 0.1663, 0.551], ["Si", 0.8327, 0.4994, 0.551], ["Si", 0.9991, 0.8326, 0.5507], ["Si", 1.0, 0.3343, 0.5518], ["C", 0.1667, 0.5, 0.5369], ["C", 0.3333, 0.8333, 0.5369], ["C", 0.1667, 1.0, 0.5369], ["C", 0.3333, 0.3333, 0.5369], ["C", 0.5, 0.6667, 0.5369], ["C", 0.5, 0.1667, 0.5369], ["C", 0.6667, 0.5, 0.5369], ["C", 0.8333, 0.8333, 0.5369], ["C", 0.6667, 1.0, 0.5369], ["C", 0.8333, 0.3333, 0.5369], ["C", 0.0, 0.6667, 0.5369], ["C", 0.0, 0.1667, 0.5369], ["Si", 0.1667, 0.5, 0.495], ["Si", 0.3333, 0.8333, 0.495], ["Si", 0.1667, 1.0, 0.495], ["Si", 0.3333, 0.3333, 0.495], ["Si", 0.5, 0.6667, 0.495], ["Si", 0.5, 0.1667, 0.495], ["Si", 0.6667, 0.5, 0.495], ["Si", 0.8333, 0.8333, 0.495], ["Si", 0.6667, 1.0, 0.495], ["Si", 0.8333, 0.3333, 0.495], ["Si", 0.0, 0.6667, 0.495], ["Si", 0.0, 0.1667, 0.495], ["C", 0.1667, 0.6667, 0.481], ["C", 0.3333, 0.0, 0.481], ["C", 0.1667, 0.1667, 0.481], ["C", 0.3333, 0.5, 0.481], ["C", 0.5, 0.8333, 0.481], ["C", 0.5, 0.3333, 0.481], ["C", 0.6667, 0.6667, 0.481], ["C", 0.8333, 0.0, 0.481], ["C", 0.6667, 0.1667, 0.481], ["C", 0.8333, 0.5, 0.481], ["C", 0.0, 0.8333, 0.481], ["C", 0.0, 0.3333, 0.481], ["Si", 0.1667, 0.6667, 0.4392], ["Si", 0.3333, 0.0, 0.4392], ["Si", 0.1667, 0.1667, 0.4392], ["Si", 0.3333, 0.5, 0.4392], ["Si", 0.5, 0.8333, 0.4392], ["Si", 0.5, 0.3333, 0.4392], ["Si", 0.6667, 0.6667, 0.4392], ["Si", 0.8333, 0.0, 0.4392], ["Si", 0.6667, 0.1667, 0.4392], ["Si", 0.8333, 0.5, 0.4392], ["Si", 0.0, 0.8333, 0.4392], ["Si", 0.0, 0.3333, 0.4392], ["C", 1.0, 0.5, 0.4254], ["C", 0.1667, 0.8333, 0.4254], ["C", 0.0, 0.0, 0.4254], ["C", 0.1667, 0.3333, 0.4254], ["C", 0.3333, 0.6667, 0.4254], ["C", 0.3333, 0.1667, 0.4254], ["C", 0.5, 0.5, 0.4254], ["C", 0.6667, 0.8333, 0.4254], ["C", 0.5, 1.0, 0.4254], ["C", 0.6667, 0.3333, 0.4254], ["C", 0.8333, 0.6667, 0.4254], ["C", 0.8333, 0.1667, 0.4254], ["Si", 1.0, 0.5, 0.3835], ["Si", 0.1667, 0.8333, 0.3835], ["Si", 0.0, 0.0, 0.3835], ["Si", 0.1667, 0.3333, 0.3835], ["Si", 0.3333, 0.6667, 0.3835], ["Si", 0.3333, 0.1667, 0.3835], ["Si", 0.5, 0.5, 0.3835], ["Si", 0.6667, 0.8333, 0.3835], ["Si", 0.5, 1.0, 0.3835], ["Si", 0.6667, 0.3333, 0.3835], ["Si", 0.8333, 0.6667, 0.3835], ["Si", 0.8333, 0.1667, 0.3835], ["C", 0.1667, 0.6667, 0.3696], ["C", 0.3333, 0.0, 0.3696], ["C", 0.1667, 0.1667, 0.3696], ["C", 0.3333, 0.5, 0.3696], ["C", 0.5, 0.8333, 0.3696], ["C", 0.5, 0.3333, 0.3696], ["C", 0.6667, 0.6667, 0.3696], ["C", 0.8333, 0.0, 0.3696], ["C", 0.6667, 0.1667, 0.3696], ["C", 0.8333, 0.5, 0.3696], ["C", 0.0, 0.8333, 0.3696], ["C", 0.0, 0.3333, 0.3696], ["H", 0.1667, 0.6667, 0.3459], ["H", 0.3333, 0.0, 0.3459], ["H", 0.1667, 0.1667, 0.3459], ["H", 0.3333, 0.5, 0.3459], ["H", 0.5, 0.8333, 0.3459], ["H", 0.5, 0.3333, 0.3459], ["H", 0.6667, 0.6667, 0.3459], ["H", 0.8333, 0.0, 0.3459], ["H", 0.6667, 0.1667, 0.3459], ["H", 0.8333, 0.5, 0.3459], ["H", 0.0, 0.8333, 0.3459], ["H", 0.0, 0.3333, 0.3459], ["Si", 0.9996, 0.5002, 0.0005], ["Si", 0.166, 0.832, 0.999], ["Si", 0.003, 1.0, 0.0], ["Si", 0.1685, 0.333, 0.0], ["Si", 0.3328, 0.6674, 0.0008], ["Si", 0.3358, 0.1654, 0.9989], ["Si", 0.4993, 0.4975, 0.0005], ["Si", 0.6685, 0.8333, 0.9996], ["Si", 0.5031, 0.9987, 0.9997], ["Si", 0.6667, 0.3289, 0.0007], ["Si", 0.8353, 0.6676, 0.999], ["Si", 0.8358, 0.164, 0.0001], ["C", 0.1653, 0.6659, 0.0139], ["C", 0.3353, 0.9982, 0.0128], ["C", 0.1695, 0.1662, 0.014], ["C", 0.3341, 0.5011, 0.0138], ["C", 0.5011, 0.833, 0.0139], ["C", 0.5017, 0.3315, 0.0137], ["C", 0.6673, 0.6655, 0.0128], ["C", 0.8361, 0.9987, 0.014], ["C", 0.6679, 0.1638, 0.014], ["C", 0.8321, 0.4984, 0.0136], ["C", 0.0015, 0.8335, 0.0137], ["C", 0.0012, 0.3339, 0.0135], ["Si", 0.166, 0.6666, 0.0557], ["Si", 0.3335, 0.9995, 0.0552], ["Si", 0.1673, 0.1664, 0.0555], ["Si", 0.3332, 0.5002, 0.0556], ["Si", 0.5002, 0.8335, 0.0556], ["Si", 0.5002, 0.3327, 0.0556], ["Si", 0.6669, 0.6665, 0.0551], ["Si", 0.8341, 0.9998, 0.0556], ["Si", 0.6666, 0.1657, 0.0558], ["Si", 0.8328, 0.4996, 0.0555], ["Si", 0.0004, 0.8336, 0.0554], ["Si", 0.0002, 0.3334, 0.0555], ["C", 0.1667, 0.5, 0.0695], ["C", 0.3333, 0.8333, 0.0695], ["C", 0.1667, 1.0, 0.0695], ["C", 0.3333, 0.3333, 0.0695], ["C", 0.5, 0.6667, 0.0695], ["C", 0.5, 0.1667, 0.0695], ["C", 0.6667, 0.5, 0.0695], ["C", 0.8333, 0.8333, 0.0695], ["C", 0.6667, 1.0, 0.0695], ["C", 0.8333, 0.3333, 0.0695], ["C", 0.0, 0.6667, 0.0695], ["C", 0.0, 0.1667, 0.0695], ["Si", 0.1667, 0.5, 0.1114], ["Si", 0.3333, 0.8333, 0.1114], ["Si", 0.1667, 1.0, 0.1114], ["Si", 0.3333, 0.3333, 0.1114], ["Si", 0.5, 0.6667, 0.1114], ["Si", 0.5, 0.1667, 0.1114], ["Si", 0.6667, 0.5, 0.1114], ["Si", 0.8333, 0.8333, 0.1114], ["Si", 0.6667, 1.0, 0.1114], ["Si", 0.8333, 0.3333, 0.1114], ["Si", 0.0, 0.6667, 0.1114], ["Si", 0.0, 0.1667, 0.1114], ["C", 0.1667, 0.6667, 0.1254], ["C", 0.3333, 0.0, 0.1254], ["C", 0.1667, 0.1667, 0.1254], ["C", 0.3333, 0.5, 0.1254], ["C", 0.5, 0.8333, 0.1254], ["C", 0.5, 0.3333, 0.1254], ["C", 0.6667, 0.6667, 0.1254], ["C", 0.8333, 0.0, 0.1254], ["C", 0.6667, 0.1667, 0.1254], ["C", 0.8333, 0.5, 0.1254], ["C", 0.0, 0.8333, 0.1254], ["C", 0.0, 0.3333, 0.1254], ["Si", 0.1667, 0.6667, 0.1672], ["Si", 0.3333, 0.0, 0.1672], ["Si", 0.1667, 0.1667, 0.1672], ["Si", 0.3333, 0.5, 0.1672], ["Si", 0.5, 0.8333, 0.1672], ["Si", 0.5, 0.3333, 0.1672], ["Si", 0.6667, 0.6667, 0.1672], ["Si", 0.8333, 0.0, 0.1672], ["Si", 0.6667, 0.1667, 0.1672], ["Si", 0.8333, 0.5, 0.1672], ["Si", 0.0, 0.8333, 0.1672], ["Si", 0.0, 0.3333, 0.1672], ["C", 1.0, 0.5, 0.181], ["C", 0.1667, 0.8333, 0.181], ["C", 0.0, 0.0, 0.181], ["C", 0.1667, 0.3333, 0.181], ["C", 0.3333, 0.6667, 0.181], ["C", 0.3333, 0.1667, 0.181], ["C", 0.5, 0.5, 0.181], ["C", 0.6667, 0.8333, 0.181], ["C", 0.5, 1.0, 0.181], ["C", 0.6667, 0.3333, 0.181], ["C", 0.8333, 0.6667, 0.181], ["C", 0.8333, 0.1667, 0.181], ["Si", 1.0, 0.5, 0.2229], ["Si", 0.1667, 0.8333, 0.2229], ["Si", 0.0, 0.0, 0.2229], ["Si", 0.1667, 0.3333, 0.2229], ["Si", 0.3333, 0.6667, 0.2229], ["Si", 0.3333, 0.1667, 0.2229], ["Si", 0.5, 0.5, 0.2229], ["Si", 0.6667, 0.8333, 0.2229], ["Si", 0.5, 1.0, 0.2229], ["Si", 0.6667, 0.3333, 0.2229], ["Si", 0.8333, 0.6667, 0.2229], ["Si", 0.8333, 0.1667, 0.2229], ["C", 0.1667, 0.6667, 0.2368], ["C", 0.3333, 0.0, 0.2368], ["C", 0.1667, 0.1667, 0.2368], ["C", 0.3333, 0.5, 0.2368], ["C", 0.5, 0.8333, 0.2368], ["C", 0.5, 0.3333, 0.2368], ["C", 0.6667, 0.6667, 0.2368], ["C", 0.8333, 0.0, 0.2368], ["C", 0.6667, 0.1667, 0.2368], ["C", 0.8333, 0.5, 0.2368], ["C", 0.0, 0.8333, 0.2368], ["C", 0.0, 0.3333, 0.2368], ["H", 0.1667, 0.6667, 0.2605], ["H", 0.3333, 0.0, 0.2605], ["H", 0.1667, 0.1667, 0.2605], ["H", 0.3333, 0.5, 0.2605], ["H", 0.5, 0.8333, 0.2605], ["H", 0.5, 0.3333, 0.2605], ["H", 0.6667, 0.6667, 0.2605], ["H", 0.8333, 0.0, 0.2605], ["H", 0.6667, 0.1667, 0.2605], ["H", 0.8333, 0.5, 0.2605], ["H", 0.0, 0.8333, 0.2605], ["H", 0.0, 0.3333, 0.2605], ["N", 0.0122, 0.5347, 0.74], ["Ta", 0.0089, 0.3541, 0.7395], ["O", 0.5174, 0.3282, 0.9165], ["O", 0.5263, 0.4537, 0.8077], ["O", 0.8314, 0.6376, 0.8043], ["O", 0.8269, 0.6889, 0.7463], ["O", 0.3441, 0.9968, 0.917], ["O", 0.6446, 0.3239, 0.6433], ["N", 0.6392, 0.671, 0.6968], ["N", 0.8395, 0.162, 0.9619], ["O", 0.1741, 0.8638, 0.7435], ["N", 0.0299, 0.6929, 0.8483], ["O", 0.2442, 0.2901, 0.8394], ["Al", 0.1705, 0.005, 0.9405], ["O", 0.3615, 0.4999, 0.9131], ["Ta", 0.1677, 0.8229, 0.8775], ["O", 0.5055, 0.8192, 0.9172], ["O", 0.6587, 0.8487, 0.6417], ["Ta", 0.2109, 0.5996, 0.7842], ["O", 0.1794, 0.7216, 0.6887], ["O", 0.9456, 0.3788, 0.8652], ["Ta", 0.3287, 0.3374, 0.9387], ["O", 0.9877, 0.1732, 0.8565], ["O", 0.4783, 0.9847, 0.6439], ["Ta", 0.4704, 0.6529, 0.7185], ["Ta", 0.0781, 0.0556, 0.8435], ["Al", 0.995, 0.6746, 0.6678], ["O", 0.739, 0.4566, 0.8644], ["O", 0.8189, 0.6523, 0.643], ["N", 0.6847, 0.1743, 0.9134], ["O", 0.039, 0.3081, 0.702], ["Al", 0.8685, 0.8578, 0.8992], ["Al", 0.3081, 0.8105, 0.66], ["O", 0.2987, 0.1726, 0.7477], ["Al", 0.4425, 0.3728, 0.8426], ["O", 0.3731, 0.0492, 0.6948], ["O", 0.6812, 0.0964, 0.855], ["Ta", 0.6692, 0.2305, 0.7746], ["O", 0.502, 0.8513, 0.6996], ["Al", 0.15, 0.0209, 0.6645], ["N", 0.3416, 0.163, 0.9605], ["Ta", 0.8831, 0.4811, 0.8405], ["O", 0.1981, 0.022, 0.8662], ["Al", 0.3568, 0.1992, 0.7105], ["O", 0.5513, 0.7666, 0.8595], ["O", 0.2082, 0.1779, 0.6897], ["Ta", 0.6621, 0.5571, 0.7789], ["Al", 0.4983, 0.1693, 0.9366], ["N", 0.0859, 0.9662, 0.8039], ["Ta", 0.14, 0.9992, 0.7607], ["O", 0.7058, 0.6818, 0.9046], ["Ta", 0.8215, 0.1503, 0.8876], ["O", 0.3238, 0.6833, 0.9647], ["O", 0.0167, 0.0108, 0.963], ["Ta", 0.6995, 0.9962, 0.6694], ["O", 0.8115, 0.9682, 0.6967], ["O", 0.1284, 0.7132, 0.7915], ["N", 0.3503, 0.8814, 0.8532], ["O", 0.9783, 0.9751, 0.7411], ["Al", 0.6754, 0.9804, 0.9414], ["O", 0.9852, 0.503, 0.9632], ["O", 0.9735, 0.2942, 0.915], ["O", 0.335, 0.1421, 0.6433], ["Ta", 0.5169, 0.6594, 0.8942], ["Al", 0.5028, 0.0132, 0.7126], ["O", 0.5302, 0.0867, 0.8022], ["Al", 0.3897, 0.7347, 0.8437], ["O", 0.0019, 0.5436, 0.6436], ["O", 0.3151, 0.6909, 0.7427], ["O", 0.8195, 0.1435, 0.6432], ["O", 0.0202, 0.8396, 0.9121], ["Al", 0.6646, 0.4802, 0.8984], ["N", 0.6791, 0.4073, 0.7579], ["O", 0.4683, 0.2242, 0.8488], ["Ta", 0.1271, 0.3905, 0.8485], ["O", 0.5198, 0.5052, 0.6422], ["Al", 0.1887, 0.3314, 0.6811], ["O", 0.5238, 0.497, 0.8713], ["O", 0.8315, 0.2232, 0.7592], ["N", 0.1633, 0.8312, 0.9602], ["O", 0.666, 0.304, 0.9636], ["Ta", 0.8612, 0.8189, 0.7106], ["Al", 0.5091, 0.1751, 0.6647], ["O", 0.4774, 0.4746, 0.9647], ["O", 0.0179, 0.0151, 0.6412], ["O", 0.2832, 0.5662, 0.8624], ["Al", 0.171, 0.7103, 0.7268], ["O", 0.1775, 0.3425, 0.6438], ["Al", 0.8393, 0.5353, 0.7332], ["O", 0.159, 0.1553, 0.9192], ["Ta", 0.321, 0.8114, 0.9356], ["O", 0.5124, 0.001, 0.9612], ["N", 0.0145, 0.854, 0.6866], ["O", 0.5442, 0.0946, 0.7461], ["Ta", 0.655, 0.5216, 0.6731], ["O", 0.6379, 0.128, 0.6868], ["O", 0.5181, 0.3269, 0.6916], ["N", 0.1711, 0.3211, 0.9623], ["Ta", 0.5044, 0.0754, 0.843], ["O", 0.9166, 0.9014, 0.8606], ["N", 0.0874, 0.4551, 0.8142], ["Ta", 0.8358, 0.3327, 0.9382], ["O", 0.1717, 0.844, 0.642], ["O", 0.5437, 0.62, 0.7546], ["Al", 0.0188, 0.7668, 0.8114], ["O", 0.8506, 0.6737, 0.9635], ["O", 0.3782, 0.6929, 0.8058], ["Al", 0.9819, 0.6731, 0.9401], ["O", 0.7765, 0.3469, 0.8094], ["N", 0.1731, 0.7003, 0.9075], ["O", 0.6692, 0.8459, 0.9642], ["N", 0.8235, 0.9999, 0.9106], ["O", 0.1716, 0.4114, 0.762], ["N", 0.8335, 0.5659, 0.6941], ["Al", 0.0094, 0.1637, 0.9419], ["O", 0.8371, 0.506, 0.9186], ["O", 0.3353, 0.6847, 0.642], ["O", 0.3352, 0.4837, 0.7014]]}, "definitions": "The barrier for holes is the channel's valence edge less the insulator's, and that for electrons is the insulator's conduction edge less the channel's. By our own rule, the glass's valence edge passes over one filled level for every 20 anions, which in oxides usually puts it 0.2 to 0.7 eV under the highest, and with nitrogen can put it further. Its conduction edge passes over up to as many empty levels that are spread over fewer than ten atoms.", "run_times": ["r²SCAN and HSE06 on the channel's crystal (8 atoms): 8 s on 16 vCPUs (Intel Xeon).", "melt, quench and vibrations of the glass with PET-MAD, 6 runs (107 atoms): 2,196 to 2,547 s each on 4 vCPUs (AMD EPYC).", "r²SCAN relaxation of the glass in the DFT code, 6 runs (107 atoms): 166 to 390 s each on 16 vCPUs (AMD EPYC, Intel Xeon).", "levels of the glass in the DFT code, once with HSE06 and twice with dielectric-dependent PBE0, 6 runs (107 atoms): 155 to 775 s each on 16 vCPUs (AMD EPYC, Intel Xeon).", "melt and quench of the insulator on the channel with PET-MAD, 10 runs (286 atoms): 1,105 to 1,803 s each on 16 vCPUs (AMD EPYC).", "r²SCAN relaxation of the stack in the DFT code, 10 runs (382 atoms): 246 to 665 s each on 16 vCPUs (Intel Xeon)."]}